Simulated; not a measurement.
{"material": "amorphous Si₈₄Mg₁₆ oxynitride with 30% N", "nominal_atomic_percent": {"Mg": 6.15, "N": 18.46, "O": 43.08, "Si": 32.31}, "how_its_cells_were_made": "The learned potential PET-MAD-S 1.6 cooled 6 melts of about 98 atoms (starting temperature 3900 to 4200 K) at 85 to 92 K/ps, with its pressure corrected to DFT's, to 45% of their starting temperature, and then to 300 K in a few ps. VASP, in r²SCAN+rVV10 without spin, then relaxed each glass's atoms and volume at 0 K. Springs kept the hot anions from pairing. So fast a quench leaves more disorder than a real glass has, and the composition may really crystallise or unmix.", "cell": "Number 5 of 6. One cell's values scatter about the glass's.", "atoms_in_the_cell": {"Mg": 6, "N": 18, "O": 43, "Si": 32}, "structure": {"method": "A learned potential's quench, last relaxed in r²SCAN+rVV10 by our DFT code.", "cubic_cell_side_angstrom": 10.595, "positions_angstrom": {"Mg": [[2.26, 5.78, 9.72], [0.92, 3.1, 10.2], [3.47, 7.96, 1.28], [10.32, 0.34, 8.96], [5.89, 10.33, 9.92], [9.48, 3.04, 7.65]], "N": [[4.91, 8.55, 10.52], [7.84, 4.08, 3.56], [7.08, 0.01, 5.63], [1.18, 0.48, 2.78], [1.15, 4.64, 0.88], [7.83, 2.27, 1.31], [9.12, 1.05, 7.2], [9.69, 6.15, 2.93], [6.64, 0.26, 3.24], [7.18, 9.55, 0.79], [5.02, 9.23, 5.54], [2.15, 3.95, 8.47], [0.46, 2.68, 6.39], [8.98, 6.3, 5.57], [9.4, 0.93, 4.41], [6.99, 6.67, 4.21], [0.77, 7.22, 1.5], [4.0, 6.8, 4.55]], "O": [[4.69, 1.3, 4.91], [7.33, 4.86, 9.77], [3.57, 3.44, 1.01], [3.69, 6.6, 8.83], [9.72, 6.34, 10.46], [2.22, 4.87, 5.87], [5.56, 8.12, 7.92], [6.46, 2.22, 6.77], [5.66, 2.64, 2.74], [7.56, 8.29, 6.59], [9.28, 0.06, 2.02], [9.95, 9.15, 10.53], [7.92, 4.34, 7.35], [5.39, 7.82, 2.32], [1.88, 9.33, 0.72], [2.83, 9.28, 4.14], [3.34, 9.26, 8.65], [5.18, 4.11, 8.4], [3.25, 0.83, 1.17], [0.28, 8.79, 3.76], [5.54, 1.3, 0.63], [1.43, 6.64, 4.19], [8.41, 8.87, 4.19], [0.97, 0.15, 5.48], [1.31, 7.67, 9.33], [0.88, 1.12, 0.03], [9.11, 4.49, 1.15], [8.5, 6.65, 8.35], [7.22, 6.98, 0.36], [2.77, 4.6, 3.25], [0.79, 9.79, 7.96], [7.16, 2.44, 9.15], [3.82, 2.64, 6.85], [8.66, 0.58, 10.06], [5.45, 3.85, 5.04], [2.47, 8.14, 6.54], [3.91, 2.07, 9.43], [5.42, 5.22, 2.82], [6.54, 10.45, 7.99], [10.45, 4.96, 7.44], [9.65, 2.87, 9.6], [3.35, 6.07, 1.01], [10.14, 2.65, 2.57]], "Si": [[5.1, 2.52, 5.89], [4.04, 2.02, 0.45], [1.27, 4.05, 6.93], [5.64, 0.02, 4.68], [10.36, 1.22, 5.91], [6.1, 3.95, 3.55], [8.99, 5.68, 7.15], [1.34, 9.96, 4.11], [8.73, 10.0, 0.64], [6.48, 1.45, 2.0], [2.64, 5.64, 4.5], [8.73, 3.4, 2.23], [4.37, 8.0, 9.01], [8.44, 5.65, 3.99], [10.35, 5.65, 1.27], [8.08, 10.46, 4.22], [7.45, 0.91, 7.01], [10.2, 1.08, 2.92], [0.7, 8.24, 0.18], [7.96, 7.67, 5.2], [6.21, 9.15, 6.87], [1.94, 8.74, 8.03], [8.35, 2.19, 10.26], [3.54, 8.33, 5.31], [0.36, 7.29, 3.16], [5.44, 6.68, 3.53], [8.2, 6.22, 9.92], [6.78, 3.95, 8.56], [3.72, 3.29, 8.33], [2.69, 4.73, 1.61], [1.73, 0.32, 1.14], [6.25, 8.17, 0.87]]}}, "density": {"method": "The volume that VASP's r²SCAN+rVV10 gave after the learned potential's quench.", "known_error": "It was 4% from the measured density (root mean square) in 45 oxide glasses and dense films.", "g_per_cm3": 2.77}, "thermal_conductivity": {"method": "Calculated by the harmonic theory of Allen and Feldman, in r²SCAN+rVV10 without spin, by our plane-wave PAW DFT code. That relaxed the cell's atoms again at its volume, to 0.003 eV/Å, and found its force constants by perturbation theory, at 500 eV and Γ. They were interpolated to 4×4×4 wavevectors, with the long-ranged forces of the Born charges. A mode's diffusivity sums its couplings to the others by the heat flux, and we gave that sum's delta function a Gaussian's standard deviation of 1.6 meV, which is four spacings of the lower half of the modes. The modes have Bose–Einstein statistics, and the structure is frozen at every temperature. Anharmonicity, the long free paths of sound waves, any electrons' heat and a film's interfaces are left out.", "known_error": "It usually reads low, and it failed its check on films. For about 55 bulk oxide glasses at room temperature, it gave a median 0.8 of the measured value, and 0.65 to 1.1 for eight in ten. About a quarter of those were measured as diffusivities, which we multiplied by our own heat capacities. For 19 oxide and nitride films the median was 0.8 too, but that range was 0.5 to 1.6, and it predicted the changes between one laboratory's films no better than assuming none. In–Zn and In–Ga–Zn oxides read 0.45 to 0.75, and no oxide of Hf or Zr could be checked. Other temperatures are nearly unchecked, and the cold values can be much lower still, as Si₃N₄'s was at 100 K.", "at_300_k_w_per_m_k": 1.1, "along_x_y_and_z_at_300_k_w_per_m_k": [1.1, 1.1, 1.11], "by_temperature_w_per_m_k": {"100 K": 0.452, "150 K": 0.69, "200 K": 0.868, "250 K": 1.0, "300 K": 1.1, "400 K": 1.24, "500 K": 1.32, "600 K": 1.38}}, "dielectric_response": {"method": "Perturbation theory in r²SCAN+rVV10 by our DFT code, on a shifted 2×2×2 mesh, with the ions' part from the harmonic modes at Γ. One soft mode can dominate that part in a cell.", "known_error": "These weren't themselves checked against measurements. In 356 oxide cells both constants were a median 2% above those of a method in VASP, whose static constant erred by about 25% against measured oxides. That one was 1.6 to 1.8 times too high for five of nine films with much La or Zr, and only 0.4 to 0.6 of the four highest measured constants, those of Nb₂O₅, SrTa₂O₆, LaLuO₃ and a bismuth borate.", "electronic_dielectric_constant": 2.89, "static_dielectric_constant": 6.63, "mean_born_charges_e": {"Mg": 2.02, "N": -2.15, "O": -1.81, "Si": 3.27}}, "run_times": ["r²SCAN+rVV10 relaxation, perturbation theory with a field and Allen–Feldman sums in our DFT code (99 atoms): 339 s on 16 vCPUs (AMD EPYC)."]}